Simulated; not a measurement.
{"formula": "Zr4PtAu3", "space_group": "Cm", "property": "relaxed structure and formation energy", "method": {"name": "r²SCAN", "program": "our DFT code", "known_error": "On alloys and other crystals with few anions or none in our tests, it missed measured formation enthalpies by 0.05 eV per atom and volumes by 1.5% on average. Its competing phases and elements may have used any of our builds. Put on one zero, their energies agreed within 0.13 meV per atom in nine of ten, but about one magnetic run in fifty ended in another state."}, "notes": ["A learned potential took the relaxation's first steps, and DFT finished it. No distortion of lower symmetry was looked for, except any that an order of spins or orbitals brings, so the crystal may be unstable against one.", "The values with spin–orbit coupling rest on a further run, with no atom moved and the spins started along c. All the others leave it out. In our tests on six compounds, our DFT code and VASP differed by 0.01 eV per atom on average in the coupling's effect on the formation energy.", "The hull is built from a list of measured and predicted phases of these elements, in the same method. Most of those were relaxed by a learned potential and then loosely by DFT, which in a few left the potential's cell as it was.", "In our tests the cohesive energies of 22 transition metals missed by 0.4 eV per atom on average, and a compound carries its elements' errors in proportion.", "The states at the Fermi level are averaged over about 0.1 eV.", "A label such as Zr1 counts that element's sites, in the structure's order.", "The formation energy is relative to ω-Zr (lower in r²SCAN than its usual form), fcc Pt and fcc Au.", "Our list of phases has no other structure of this formula, so none was compared."], "caution": "Some of these results are doubtful; see the notes after them.", "values": {"formation_energy_eV_per_atom": -0.726, "energy_above_hull_meV_per_atom": 25, "cohesive_energy_eV_per_atom": 5.56, "band_gap_eV": 0.0, "states_at_fermi_level_per_eV_per_atom": 0.76, "unenhanced_sommerfeld_coefficient_mJ_per_K2_per_mol_of_atoms": 1.8, "density_g_per_cm3": 11.89, "volume_Å3_per_atom": 20.1, "magnetic_order": "ferromagnetic", "kind_of_order_is_decided_in_this_method": false, "net_moment_μB_per_formula_unit": 0.42, "formation_energy_with_spin_orbit_eV_per_atom": -0.767, "band_gap_with_spin_orbit_eV": 0.0, "states_at_fermi_level_with_spin_orbit_per_eV_per_atom": 0.76, "dimensions_of_bonding": 3, "is_polar": true, "nearest_neighbours_Å": {"Zr–Pt": 2.7, "Zr–Au": 2.82}, "neighbours": {"Zr1": "6 Au at 2.82 to 2.90 Å, 1 Pt at 2.88 Å and 8 Zr at 3.46 to 3.80 Å", "Zr2": "2 Pt at 2.70 and 3.23 Å, 5 Au (4 at 2.87 and 1 at 3.30 Å) and 8 Zr at 3.46 to 3.65 Å", "Zr3": "2 Pt at 2.79 and 2.91 Å, 5 Au at 2.86 to 3.01 Å and 9 Zr at 3.47 to 3.81 Å", "Pt": "7 Zr at 2.70 to 3.23 Å and 3 Au (2 at 2.90 and 1 at 3.06 Å)", "Au1": "7 Zr (6 at 2.84 to 2.90 and 1 at 3.30 Å), 2 Au at 2.86 Å and 1 Pt at 3.06 Å", "Au2": "7 Zr at 2.82 to 3.01 Å, 1 Au at 2.86 Å and 1 Pt at 2.90 Å"}, "lowest_mixture_of_other_formulas": [{"formula": "ZrAu", "space_group": "P4/nmm", "share_of_atoms": 0.75, "formation_energy_eV_per_atom": -0.599, "structure_is_by_analogy": true}, {"formula": "ZrPt", "space_group": "Cmcm", "share_of_atoms": 0.25, "formation_energy_eV_per_atom": -1.207, "structure_is_from": "the Materials Project"}], "energy_above_that_mixture_meV_per_atom": 25}, "structure": {"cell": {"a": 7.093, "b": 8.597, "c": 5.597, "beta": 109.57}, "sites": [["Zr", "2a", 0, 0, 0], ["Zr", "2a", 0.482, 0, 0.9767], ["Zr", "4b", 0.1378, 0.2781, 0.5606], ["Pt", "2a", 0.3352, 0, 0.4645], ["Au", "2a", 0.9038, 0, 0.464], ["Au", "4b", 0.2697, 0.2529, 0.1041]], "relaxed_in": "r²SCAN", "before_relaxation": {"source": "a calculated one, made by putting other elements into a structure from the Materials Project or the Crystallography Open Database and relaxing it with the learned potential PET-OMat", "space_group": "Cm", "cell": {"a": 7.056, "b": 8.691, "c": 5.612, "beta": 109.66}, "sites": [["Zr", "2a", 0, 0, 0], ["Zr", "2a", 0.4864, 0, 0.9816], ["Zr", "4b", 0.1426, 0.2815, 0.5706], ["Pt", "2a", 0.336, 0, 0.4718], ["Au", "2a", 0.911, 0, 0.4694], ["Au", "4b", 0.2737, 0.251, 0.114]]}}, "notes_on_the_results": {"notes": ["Its moments are too faint for the states to be ranked, so the kind of order isn't decided.", "DFT often gives a metal weak moments that the real one lacks, so this one's may not be real."]}, "run_times": {"relaxation_and_ground_state": ["The learned potential PET-MAD, first guess at the structure, which DFT may not use (8 atoms): 9 s on 4 vCPUs (AMD EPYC).", "Our DFT code, r²SCAN single point, 8 runs (8 atoms): from 15 s (200 k-points, light settings) to 53 s (200 k-points, spin-polarised, light settings) on 4 vCPUs (AMD EPYC), summing to 4.7 min.", "Our DFT code, r²SCAN single point, 3 runs (spin-polarised): from 25 s (8 atoms, 200 k-points, light settings) to 39 s (8 atoms, 576 k-points) on 16 vCPUs (AMD EPYC), summing to 99 s.", "Our DFT code, r²SCAN relaxation (8 atoms, 294 k-points, spin-polarised, 6 steps): 49 s on 16 vCPUs (AMD EPYC).", "Our DFT code, r²SCAN single point with band energies (8 atoms, 576 k-points, bands at 366 k-points, spin-polarised): 61 s on 16 vCPUs (AMD EPYC).", "Our DFT code, r²SCAN single point with density of states (8 atoms, 128 k-points, 1,024-point k-mesh for the density of states, spin-polarised): 31 s on 16 vCPUs (AMD EPYC).", "Our DFT code, r²SCAN+SOC single point with density of states (8 atoms, 128 k-points, 1,024-point k-mesh for the density of states): 1.7 min on 16 vCPUs (AMD EPYC).", "Together these used 1.8 vCPU-hours."]}}